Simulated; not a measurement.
{"formula": "CsHPO3F", "space_group": "P-1", "property": "elastic stiffness", "method": {"name": "r²SCAN, from the stresses under strains of about 1% with the atoms relaxed, at 0 K", "program": "dft", "known_error": "In our tests of r²SCAN on semiconductors and insulators without moments, the bulk modulus was typically 6% from the measured one (167 crystals), and the shear modulus 4%, mostly too high (57)."}, "notes": ["The constants are the independent ones, in Voigt's notation, with x along a and y in the plane of a and b.", "The first three moduli are a polycrystal's, as Hill's means of Reuss's and Voigt's bounds, and they give the sound speeds and the Debye temperature. The hydrostatic bulk modulus is a single crystal's, in the limit of zero pressure. The minimum conductivity is Cahill's estimate of what vibrations alone would carry in the same solid fully disordered, at high temperature, and isn't the crystal's.", "An elastically stable crystal can still have unstable vibrations.", "The remaining notes are on the crystal's structure and ground state.", "The gap in r²SCAN is typically 20 to 30% too narrow, by our tests."], "structure": {"cell": {"a": 5.459, "b": 5.911, "c": 7.741, "alpha": 110.2, "beta": 102.01, "gamma": 91.68}, "sites": [["Cs", "2i", 0.0967, 0.363, 0.2315], ["H", "2i", 0.4639, 0.8144, 0.5364], ["P", "2i", 0.3388, 0.1341, 0.7333], ["O", "2i", 0.1153, 0.1694, 0.8163], ["O", "2i", 0.36, 0.8561, 0.6368], ["O", "2i", 0.3828, 0.2736, 0.6108], ["F", "2i", 0.4198, 0.7862, 0.0941]], "relaxed_in": "r²SCAN", "starting_structure": "a calculated one from the Materials Project"}, "values": {"bulk_modulus_GPa": 17.0, "shear_modulus_GPa": 6.5, "young_modulus_GPa": 17.3, "poisson_ratio": 0.33, "elastically_stable": true, "elastic_constants_GPa": {"C11": 23.8, "C12": 17.9, "C13": 9.2, "C22": 34.7, "C23": 13.9, "C33": 25.3, "C44": 5.2, "C55": 10.4, "C66": 5.6, "C14": -1.8, "C15": -1.2, "C16": 0.9, "C24": -0.1, "C25": 0.0, "C26": 0.8, "C34": -1.6, "C35": -4.7, "C36": -0.7, "C45": 0.7, "C46": 1.2, "C56": 0.1}, "density_g_per_cm3": 3.38, "hydrostatic_bulk_modulus_GPa": 15.6, "bulk_modulus_bounds_GPa": [15.6, 18.4], "shear_modulus_bounds_GPa": [5.9, 7.1], "universal_anisotropy_index": 1.2, "bulk_over_shear_modulus": 2.62, "young_moduli_along_x_y_z_GPa": [13.7, 18.0, 17.1], "linear_compressibilities_along_x_y_z_per_TPa": [32.8, -0.87, 32.4], "longitudinal_sound_speed_km_per_s": 2.76, "transverse_sound_speed_km_per_s": 1.39, "mean_sound_speed_km_per_s": 1.55, "debye_temperature_K": 183, "minimum_lattice_thermal_conductivity_W_per_m_K": 0.48}, "ground_state": {"method": "r²SCAN", "program": "dft", "energy_above_hull_meV_per_atom": 0, "magnetic_order": "none"}, "run_times": {"this_property": ["r²SCAN relaxation in a fixed cell for the elastic constants, 11 runs (14 atoms, 96 k-points): from 47 s (7 steps) to 90 s (8 steps) on 4 vCPUs (Intel Xeon), summing to 12 min.", "r²SCAN relaxation in a fixed cell for the elastic constants (14 atoms, 96 k-points, 8 steps): 25 s on 16 vCPUs (Intel Xeon 6975P-C).", "r²SCAN relaxation in a fixed cell for the elastic constants (14 atoms, 96 k-points, 4 steps): 4 s on one H100 GPU.", "Together these used 56 vCPU-minutes and 4 s of an H100."]}}